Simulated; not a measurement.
{"formula": "AgAu2Zn6", "space_group": "C2/m", "property": "plasma frequency and Fermi velocity", "method": {"name": "r²SCAN", "program": "The DFT code and BoltzTraP2 26.3.1", "known_error": "In our tests on 28 metals, its plasma frequencies missed the measured ones by 13% in the median and were mostly too high, most of all in the magnets Fe and FeSn, at 1.7 and 2.6 times the measured."}, "notes": ["The sums over the Fermi surface are at 300 K, without spin–orbit coupling. The plasma frequency is Drude's, unscreened. All electrons are taken to have one mean free path λ, which isn't calculated. Correlations that make electrons heavier are left out.", "The remaining notes are on the crystal's structure and ground state.", "The crystal's structure is within 0.1 Å of space group Immm."], "caution": "Some of these results are doubtful; see the notes after them.", "structure": {"cell": {"a": 13.532, "b": 7.281, "c": 3.092, "beta": 102.93}, "sites": [["Ag", "2a", 0, 0, 0], ["Au", "4i", 0.3316, 0, 0.3313], ["Zn", "4h", 0, 0.3062, 0.5], ["Zn", "8j", 0.1658, 0.198, 0.1666]], "relaxed_in": "r²SCAN", "starting_structure": "a calculated one from the Alexandria database"}, "values": {"plasma_frequency_eV": 7.54, "rms_fermi_velocity_1e5_m_per_s": 11.0, "resistivity_times_mean_free_path_1e-16_ohm_m2": 10.1, "lowest_plasma_frequency_eV": 6.65, "highest_plasma_frequency_eV": 8.1, "resistivity_times_mean_free_path_along_best_axis_1e-16_ohm_m2": 9.28, "resistivity_times_mean_free_path_along_worst_axis_1e-16_ohm_m2": 11.8}, "ground_state": {"method": "r²SCAN", "program": "dft", "energy_above_hull_meV_per_atom": 63, "magnetic_order": "none"}, "notes_on_the_results": {"notes": ["The plasma frequency is 8.10 eV normal to the bc plane, 7.78 along b and 6.65 along c, with a root mean square of 7.54. On their own k-mesh, these sums have 0.30 states per eV and atom at the Fermi level.", "The resistivity times λ is 9.28 × 10⁻¹⁶ Ω m² at 2° from the normal to the bc plane, 9.66 along b and 11.8 at 2° from c, with a harmonic mean of 10.1.", "A check of the slopes at some points suggests that the interpolation makes the plasma frequency about 4% too low."]}, "run_times": {"this_property": ["r²SCAN single point with band energies, 24 runs (9 atoms, 351 k-points): from 10 s (bands at 402 k-points) to 34 s (bands at 780 k-points) on 16 vCPUs, summing to 6.7 min.", "BoltzTraP2, band interpolation and Boltzmann transport, 4 runs (9 atoms, 6 bands): from 18 s (150 irreducible k-points) to 83 s (3,161 irreducible k-points) on 4 vCPUs (AMD EPYC), summing to 2.3 min.", "BoltzTraP2, band interpolation and Boltzmann transport (9 atoms, 6 bands, 9,353 irreducible k-points): 6.2 min on 32 vCPUs (AMD EPYC).", "Together these used 5.3 vCPU-hours."]}}